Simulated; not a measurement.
{"property": "capture of carriers at a defect's level", "host": "β-Ga₂O₃", "formula": "Ga2O3", "space_group": "C2/m", "defect": "Ca on a site of Ga next to F on a site of O", "symbol": "Ca_Ga–F_O", "level": "(+1/0)", "lies_on": "site 1 of O's 3 kinds (3 Ga at a mean 1.91 Å in the crystal) and site 2 of Ga's 2 kinds (6 O at a mean 2.00 Å in the crystal)", "series": ["Capture at the levels of Ca_Ga–F_O in β-Ga₂O₃", "Capture at the (+1/0) level of Ca_Ga in β-Ga₂O₃, alone and with a neighbouring defect", "Capture at the (+1/0) level of F_O in β-Ga₂O₃, alone and with a neighbouring defect"], "method": "Every value is calculated by DFT, and not measured, in our plane-wave PAW DFT code. Each is under its method's name: the screened hybrid HSE06; DD-r²SCAN, which is r²SCAN with a share of 1/ε∞ = 0.265 of unscreened exact exchange; the middle-range hybrid HISS; or plain r²SCAN, whose gap is too narrow. The cell has 170 sites, on r²SCAN's lattice, with one mean-value k-point and smooth cutoffs centred on 510 eV (HSE06 and HISS) and 570 eV (DD-r²SCAN and r²SCAN). Each charge's start came from a search of many sites, shapes and spins in r²SCAN and HSE06, on an earlier build. HSE06 relaxed those starts. To find two states that a downhill path joins, one charge's structure is then given the other charge and relaxed. Each method relaxed both states at those spins, and followed each along the line through the minima, with closed shells kept unpolarised. Lower electronic states were searched for at both minima's structures, and not at the other points. The points take a looser SCF tolerance than the default, which moved a test's energy by under 0.2 meV. Where the carrier leaves its orbital on the defect, the difference of the two curves is extended as a straight line. Levels have Kumagai and Oba's correction (Phys. Rev. B 89, 195205), and count from that method's own band edges. The ions beyond the cell are added, as a second vibration that a point charge displaces, to the relaxation energies, Huang–Rhys factors, light, barriers and cross-sections. Cross-sections follow Alkauskas, Yan and Van de Walle (Phys. Rev. B 90, 075202), on each method's anharmonic curves. All take HSE06's electron–phonon coupling with the bands within 26 meV of the edge, uncorrected for the cell's charge, and a point charge's Sommerfeld factor at HSE06's harmonic mean mass. That analysis is by our own code. There is no spin–orbit coupling, dispersion term, vibrational entropy or narrowing of the gap by vibrations.", "lab_check": {"result": "This kind missed most of the marks that were set before it was compared with measurements. Only its levels passed. The figures are HSE06's, mostly for Si, Ge and GaN, and no gate oxide or silicon nitride was checked.", "levels": "Passed in HSE06 and DD-r²SCAN, and missed in the other two. 55 of 57 were found, and missed by 0.13 eV on average (10% of the gap), and by up to 0.67. DD-r²SCAN's missed by 0.13, HISS's by 0.18 and r²SCAN's by 0.28. Differences within a host missed by 0.14 eV, which is 90% of their mean size, though those over 0.2 eV had the right sign in 93% of pairs. The only three in oxides (Ga₂O₃ and ZnO) were all about 0.4 eV too shallow (34 to 71% of their depth). HSE06's gaps of GaN and AlN are 8% too narrow, and the other hybrids' 5 to 16% too wide. Oxides' gaps may be further off.", "relaxation_energies": "Missed. 20 were too large by 0.17 eV on average (53% of the measured mean), as an offset and not a factor, and the other hybrids' were larger still. In GaN about 0.07 eV of that comes from how the measured ones are defined. Changes within a host were good to 28%, and those over 0.1 eV had the right sign in 96% of pairs. Ten phonon energies were 37% too low, largely as they leave out the ions beyond the cell.", "light": "Missed. All 16 energies were too low, by 0.45 eV on average (17%; DD-r²SCAN's missed by 12% and HISS's by 11%) and by up to 1.3 in ZnO, though changes over 0.2 eV within a host all had the right sign. Ten widths in GaN were within 11% on average, but their order was unreliable.", "cross_sections": "Missed badly. 30 of 44 got a value. The 16 that release under three times their relaxation energy were off by a median factor of 10, and by up to 10⁵. The other 14 were off by a median factor of about 6,000, and by up to 10¹⁰ or more, nearly all too low, as were all 7 at attractive centres.", "barriers": "Missed. The cross-sections' own had a value for only 11, which missed by 0.02 eV on average, or as much as their size. Of the 16 classical barriers on the curves, 8 were under 0.1 eV, and the rest were 0.12 to 2.3 eV. So a high barrier or a small cross-section here doesn't show that the real capture is slow."}, "known_error": "A random sample, of 69 levels of 25 defects, was repeated in HSE06 in a cell about twice as large, at one k-point. In gaps over 2 eV the levels moved by 0.3% of the gap on average, the relaxation energies by 1.5% of their mean and the barriers by 5% of theirs. In narrower gaps those were 1.3%, 7% and 27%, the last mostly in a few cases. Cross-sections typically moved under twofold, but at worst by over 10⁵ (in Ge). By the later, fuller set of those repeats, about one in nine distances between the minima, and one in seven Huang–Rhys factors, moved by 10% or more. Searching 26 crossings in all coordinates changed their barriers by about 20% of their mean, and lowered 5 by over 0.1 eV. In a small cell, VASP's HSE06 repeated 172 sums of the two relaxation energies to 0.3% of their mean in the wider gaps, and to 0.5% in the narrower. In one more it ended in another electronic state, and was 55% higher. A barrier that rests on an extended curve is rough. Searching 61 defects again, with three times the random moves, found a lower state at 7 of their 183 stable charges (4%).", "definitions": "Q is the mass-weighted distance along the straight line from the higher charge's minimum (x = 0) to the lower's (x = 1). A charge's relaxation energy is its energy at the other's structure above its own minimum. Its phonon energy is from the cell's curvature along Q about that minimum, and its Huang–Rhys factor counts the phonons in its relaxation. A barrier on the curves is the least classical energy at which the two states meet, with the carrier at its band's edge. Tunnelling or a crossing off the line can make a real activation energy far lower, and a repulsive centre's field adds to it. Marcus's is (released − λ)²/4λ, for the mean relaxation energy λ, where the two are within twofold. A capture is inverted if it releases more than the final charge's relaxation energy. Light's energies are vertical ones, between the level and that band's edge. They're given where they lie in the gap and both charges keep the carrier on the defect, and don't show that it glows. A width is at half height, for a Gaussian. It takes one vibration along the line for all those in the cell, and so is narrower than they would give wherever soft and stiff ones both take part. A cross-section is for direct capture by many phonons alone, into one final structure, and is the coefficient over √(3kT/m), with the density-of-states mass. It leaves out capture through excited or hydrogen-like states, other vibrations, Auger capture and light, so a real one can be far larger. The carrier is taken to be in its band, though many oxides trap holes by themselves. A host's atom between the sites, with an empty site beside it, has sometimes just swung aside by about 1 Å, with its bonds whole. A small v is a vacancy.", "notes_with_values_in_HSE06_unless_they_name_another_method": ["In this host HSE06 traps a hole with no defect, about 0.24 eV from its band's edge. So a defect binds one only by as much as its level is deeper than that.", "Some of these results are doubtful; see the notes after them."], "band_gap_eV": {"HSE06": 4.21, "DD-r²SCAN": 5.54, "HISS": 5.39, "r²SCAN": 3.02}, "level_above_valence_band_eV": {"HSE06": 0.46, "DD-r²SCAN": 1.25, "HISS": 1.08, "r²SCAN": -0.1}, "distance_between_the_minima_u½Å": {"HSE06": 2.79, "DD-r²SCAN": 2.93, "HISS": 2.99, "r²SCAN": 0.76}, "longest_move_of_an_atom_Å": {"HSE06": 0.22, "DD-r²SCAN": 0.24, "HISS": 0.24, "r²SCAN": 0.04}, "part_of_each_relaxation_energy_from_ions_beyond_the_cell_eV": 0.3, "states": [{"charge": 1, "net_spin_μB": 1, "structure_in_HSE06": "One F lies 0.33 Å from a 3-fold site of O, with 2 Ga at 1.90 to 2.19 Å and 1 Ca at 2.24 Å. One Ca lies on a 6-fold site of Ga, with 5 O at 2.13 to 2.31 Å and 1 F at 2.24 Å. Those two atoms are 2.24 Å apart.", "relaxation_is_a_rough_one_from_an_extended_curve_in": "HSE06 and r²SCAN", "relaxation_energy_eV": {"HSE06": 0.92, "DD-r²SCAN": 1.22, "HISS": 1.33, "r²SCAN": 0.35}, "phonon_energy_meV": {"HSE06": 28, "DD-r²SCAN": 30, "HISS": 31, "r²SCAN": 25}, "Huang_Rhys_factor": {"HSE06": 26.0, "DD-r²SCAN": 34.0, "HISS": 38.0, "r²SCAN": 5.8}}, {"charge": 0, "net_spin_μB": 0, "structure_in_HSE06": "One F lies 0.34 Å from a 3-fold site of O, with 2 Ga at 1.90 to 2.17 Å and 1 Ca at 2.25 Å. One Ca lies on a 6-fold site of Ga, with 5 O at 2.14 to 2.31 Å and 1 F at 2.25 Å. Those two atoms are 2.25 Å apart.", "relaxation_energy_eV": {"HSE06": 1.32, "DD-r²SCAN": 1.46, "HISS": 1.52, "r²SCAN": 0.39}, "phonon_energy_meV": {"HSE06": 35, "DD-r²SCAN": 36, "HISS": 36, "r²SCAN": 36}, "Huang_Rhys_factor": {"HSE06": 33.0, "DD-r²SCAN": 36.0, "HISS": 38.0, "r²SCAN": 6.2}}], "electron_capture": {"reaction": "Ca_Ga–F_O(+1) + e⁻ → Ca_Ga–F_O(0)", "centre": "attractive", "energy_released_eV": {"HSE06": 3.75, "DD-r²SCAN": 4.3, "HISS": 4.31, "r²SCAN": 3.12}, "barrier_rests_on_an_extended_curve_in": "r²SCAN", "barrier_on_the_curves_eV": {"r²SCAN": "over 2.5"}, "Marcus's_barrier_eV": {"HSE06": 1.54, "DD-r²SCAN": 1.64, "HISS": 1.46, "r²SCAN": "over 2.5"}, "emitted_light_eV": {"HSE06": 2.43, "DD-r²SCAN": 2.84, "HISS": 2.79, "r²SCAN": 2.73}, "its_width_at_0_K_eV": {"HSE06": 0.57, "DD-r²SCAN": 0.59, "HISS": 0.59, "r²SCAN": 0.4}, "absorbed_light_that_frees_the_carrier_eV": {"DD-r²SCAN": 5.51}, "doubts_on_the_cross_section": "An attractive centre often captures much faster through its hydrogen-like states.", "direct_multiphonon_cross_section_at_300_K_cm²": {"HSE06": "under 1e-24", "DD-r²SCAN": "under 1e-24", "HISS": "under 1e-24", "r²SCAN": "under 1e-24"}, "in_HSE06": {"coupling_eV_per_u½Å": 0.0043, "coupling_taken_at": "Ca_Ga–F_O(+1)", "Sommerfeld_factor_at_300_K": 7.7}}, "hole_capture": {"reaction": "Ca_Ga–F_O(0) + h⁺ → Ca_Ga–F_O(+1)", "centre": "neutral", "energy_released_eV": {"HSE06": 0.46, "DD-r²SCAN": 1.25, "HISS": 1.08, "r²SCAN": -0.1}, "barrier_rests_on_an_extended_curve_in": "HSE06, DD-r²SCAN and r²SCAN", "barrier_on_the_curves_eV": {"HSE06": 0.08, "DD-r²SCAN": 0.0, "HISS": 0.02}, "Marcus's_barrier_eV": {"HSE06": 0.1, "DD-r²SCAN": 0.0, "HISS": 0.02, "r²SCAN": 0.15}, "absorbed_light_that_frees_the_carrier_eV": {"HSE06": 1.78, "DD-r²SCAN": 2.7, "HISS": 2.6, "r²SCAN": 0.29}, "doubts_on_the_cross_section": "A value over 1.1e-14 cm² passes what s-wave scattering allows at 300 K, so it only shows that the capture is very fast.", "direct_multiphonon_cross_section_at_300_K_cm²": {"HSE06": 3.3e-15, "DD-r²SCAN": 4.7e-14, "HISS": 2.8e-14, "r²SCAN": 1.1e-17}, "its_range_among_the_hybrids_in_decades": 1.2, "in_HSE06": {"coupling_eV_per_u½Å": 0.036, "coupling_taken_at": "Ca_Ga–F_O(+1)", "Sommerfeld_factor_at_300_K": 1.0, "coefficient_at_300_K_cm³_per_s": 2e-08, "cross_section_cm²": {"150 K": 2.3e-15, "450 K": 4.3e-15}, "its_activation_energy_near_300_K_eV": 0.02}}, "agreement_between_methods": {"the_level_lies": {"in the gap's lower half": "HSE06, DD-r²SCAN and HISS", "outside the gap": "r²SCAN"}, "the_lower_barrier_on_the_curves_is": {"the hole's": "HSE06, DD-r²SCAN, HISS and r²SCAN"}, "the_electron's_capture_is": {"inverted": "HSE06, DD-r²SCAN, HISS and r²SCAN"}, "the_hole's_capture_is": {"not inverted": "HSE06, HISS and r²SCAN", "inverted": "DD-r²SCAN"}, "range_of_λ_among_the_hybrids_as_percent_of_its_mean": 24}, "atoms_in_HSE06": {"orbital_that_takes_the_carrier": "By Löwdin's projections at x = 0.5 and one k-point, which can make like atoms differ, it has 66% on O5 (mostly p) and 9% on O9 (mostly p), and 4% on the half of the atoms that is furthest from the defect.", "bonds_and_near_distances_that_change_most_Å_from_+1_to_0": ["Ga3–O5 2.069 → 1.890", "O5–Ca1 2.309 → 2.183", "O10–Ga3 1.959 → 2.073", "Ga4–O5 1.904 → 1.793", "O7–Ga5 2.099 → 2.039", "Ga4–O8 1.809 → 1.860"], "columns": "atom | place at x = 0, in Å from the defect's middle | move to x = 1, in Å | moments at x = 0 and 1, in μB | Bader charges likewise", "nearest_atoms": ["F1 | 0.23 -0.86 -0.67 | 0.00 -0.01 0.00 | 0.00 0.00 | -0.81 -0.81", "Ca1 | -0.23 0.86 0.67 | 0.01 0.03 -0.04 | 0.01 0.00 | 1.61 1.60", "Ga1 | -0.38 -0.68 -2.46 | -0.01 0.02 0.00 | 0.00 0.00 | 2.01 2.00", "O1 | -2.32 0.88 0.29 | -0.02 0.00 0.02 | 0.01 0.00 | -1.36 -1.37", "Ga2 | -0.25 -2.32 0.89 | 0.00 0.01 0.00 | 0.00 0.00 | 2.06 2.05", "O2 | 1.85 0.88 1.48 | 0.00 -0.02 0.02 | 0.00 0.00 | -1.37 -1.37", "O3 | -0.34 -0.82 2.17 | 0.00 0.00 0.00 | 0.00 0.00 | -1.36 -1.36", "O4 | -0.33 2.58 2.17 | 0.00 -0.01 0.02 | 0.00 0.00 | -1.36 -1.36", "O5 | 0.19 2.71 -0.66 | 0.09 -0.05 0.10 | 0.80 0.00 | -0.82 -1.36", "Ga3 | -0.22 4.07 0.85 | 0.03 -0.10 -0.13 | 0.01 0.00 | 2.05 2.05", "Ga4 | -0.36 2.45 -2.46 | 0.07 0.02 0.21 | 0.01 0.00 | 1.98 1.97", "O6 | -2.09 3.89 0.35 | -0.04 0.02 0.02 | 0.04 0.00 | -1.32 -1.34", "O7 | 1.71 3.94 1.39 | 0.02 0.02 0.03 | 0.01 0.00 | -1.35 -1.35", "O8 | 1.06 2.38 -3.58 | -0.01 0.01 0.04 | 0.00 0.00 | -1.34 -1.35", "O9 | 2.54 3.88 -1.65 | 0.09 0.04 -0.03 | 0.05 0.00 | -1.31 -1.34", "O10 | -0.36 5.50 2.17 | 0.00 -0.03 -0.04 | 0.00 0.00 | -1.35 -1.35", "Ga5 | 1.56 5.46 2.83 | -0.02 -0.02 -0.02 | 0.00 0.00 | 2.05 2.05"]}, "curves_in_HSE06": {"columns": "x | Q in u½Å | the cell's energy in eV above its own minimum, of Ca_Ga–F_O(+1) | of Ca_Ga–F_O(0). Brackets mark a point that the curve leaves out, as one charge's electrons are changing their state there or before it, and a dash one that wasn't obtained.", "points": ["-1.86 | -5.20 | 2.600 | 6.912", "-1.36 | -3.80 | 1.397 | 4.945", "-0.89 | -2.48 | 0.598 | 3.310", "-0.44 | -1.22 | 0.145 | 2.009", "0.00 | 0.00 | 0.000 | 1.020", "0.25 | 0.70 | 0.047 | 0.589", "0.50 | 1.40 | 0.180 | 0.269", "0.75 | 2.09 | 0.369 | 0.069", "1.00 | 2.79 | (0.525) | 0.000", "1.36 | 3.79 | (0.719) | 0.152", "1.71 | 4.77 | – | 0.615", "2.05 | 5.73 | – | 1.414", "2.40 | 6.72 | – | 2.615"]}, "host_crystal": {"primitive_cell_Å": ["0.0000 3.0398 0.0000", "-1.3888 0.0000 5.6410", "6.1283 -1.5199 0.0022"], "supercell_matrix": [[-2, -2, -1], [-4, 1, 0], [1, -1, -2]], "nearest_image_Å": 12.6, "means_over_directions_in_r²SCAN": {"optical_permittivity": 3.78, "static_permittivity": 11.0, "mean_longitudinal_optical_phonon_meV": 80}, "masses_of_one_band_and_valley_in_HSE06": {"electron": {"density_of_states": 0.27, "harmonic_mean": 0.27}, "hole": {"density_of_states": 3.7, "harmonic_mean": 3.6}}}, "notes_on_the_results": {"notes_with_values_in_HSE06_unless_they_name_another_method": ["In DD-r²SCAN the carrier changes its orbital on the defect between the minima. The curves keep to one orbital, so barriers beyond that change are less sure.", "In r²SCAN the level lies outside the gap, so one of the two charges would give up its carrier to a band.", "In r²SCAN part of the carrier's orbital lies far from the defect's middle, so its values may depend on the cell's size."]}, "run_times": ["HSE06 relaxation and search for lower electronic states in our DFT code, 3 runs (170 atoms): 25 to 35 s each on one H100.", "HSE06 in our DFT code: both charges' relaxations, the points of both curves, and the searches for lower electronic states (170 atoms): 258 s on one H100.", "HSE06 relaxation of the perfect supercell, and band edges in the primitive cell, in our DFT code (170 atoms): 19 s on one H200.", "HSE06 electron–phonon couplings with the band edges in our DFT code (170 atoms): 180 s on one H100.", "DD-r²SCAN in our DFT code: both charges' relaxations, the points of both curves, and the searches for lower electronic states (170 atoms): 310 s on one H100.", "DD-r²SCAN relaxation of the perfect supercell, and band edges in the primitive cell, in our DFT code (170 atoms): 23 s on one H200.", "HISS in our DFT code: both charges' relaxations, the points of both curves, and the searches for lower electronic states (170 atoms): 296 s on one H100.", "HISS relaxation of the perfect supercell, and band edges in the primitive cell, in our DFT code (170 atoms): 51 s on one H200.", "r²SCAN in our DFT code: both charges' relaxations, the points of both curves, and the searches for lower electronic states (170 atoms): 911 s on 32 vCPUs (Intel Xeon 6975P-C).", "r²SCAN relaxation of the perfect supercell, and band edges in the primitive cell, in our DFT code (170 atoms): 30 s on 32 vCPUs (AMD EPYC)."]}